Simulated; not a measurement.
{"formula": "Ni4CuGe", "space_group": "C2/m", "property": "electric field gradients and quadrupole couplings", "method": {"name": "r²SCAN", "program": "our DFT code", "known_error": "In our tests on 74 crystals, 83 quadrupole couplings of various elements lay typically 10% from the measured ones, and within 25% four times in five, though small ones can be far off."}, "notes": ["The gradients are for atoms at rest. Vzz is the tensor's principal value of largest size. A coupling is the size of eQVzz/h, for the isotope's tabulated quadrupole moment Q (Stone, IAEA, INDC(NDS)-0833, 2021). A site's number counts its element's sites in the structure's order."], "caution": "Some of these results are doubtful; see the notes after them.", "structure": {"cell": {"a": 7.855, "b": 3.497, "c": 5.053, "beta": 107.98}, "sites": [["Ni", "4i", 0.3338, 0, 0.1661], ["Ni", "4i", 0.3342, 0, 0.6676], ["Cu", "2a", 0, 0, 0], ["Ge", "2c", 0, 0, 0.5]], "relaxed_in": "r²SCAN", "starting_structure": "a calculated one from the Alexandria database"}, "values": {"sites": {"Ni1": {"Vzz_1e21_V_per_m2": -2.28, "asymmetry": 0.01, "isotope": "61Ni", "quadrupole_coupling_size_MHz": 8.94, "highest_NQR_line_MHz": 4.47}, "Ni2": {"Vzz_1e21_V_per_m2": -2.16, "asymmetry": 0.9, "isotope": "61Ni", "quadrupole_coupling_size_MHz": 8.46, "highest_NQR_line_MHz": 4.77}, "Cu": {"Vzz_1e21_V_per_m2": 3.69, "asymmetry": 0.66, "Vzz_axis": "along c (towards a neighbouring Ge)", "isotope": "63Cu", "quadrupole_coupling_size_MHz": 19.6, "highest_NQR_line_MHz": 10.5}, "Ge": {"Vzz_1e21_V_per_m2": 3.51, "asymmetry": 0.08, "isotope": "73Ge", "quadrupole_coupling_size_MHz": 16.6, "highest_NQR_line_MHz": 2.77}}}, "ground_state": {"method": "r²SCAN", "program": "our DFT code", "energy_above_hull_meV_per_atom": 81, "magnetic_order": "none"}, "notes_on_the_results": {"notes": ["By Löwdin's projections, Cu's d orbitals hold 9.71 electrons, and dxy + dx²−y² − (dxz + dyz)/2 − dz² is +0.03, with z along the axis of Vzz. These counts move charge from anions to cations, so they compare only between sites with like neighbours, and to about 0.03 electron. A positive imbalance makes Vzz more positive, but uneven p orbitals, which aren't counted, often outweigh it.", "The gradient at Ni1 and Ni2 is less sure than the known error says. In our repeats of gradients over 0.3 × 10²¹ V/m² that passed our other checks, our DFT code's and VASP's sizes differed by over a quarter at 17 of 48 sites of Ni and 12 of 44 of Ir, against 4% of all others.", "At Ni1, Ni2 and Ge, a coarser mesh of k-points may change the gradient by up to a quarter, or by 0.04 × 10²¹ V/m² where it is small.", "Where the asymmetry is near 1, Vzz's sign and axis say little."]}, "run_times": {"this_property": ["Our DFT code, r²SCAN single point with electric field gradients, 2 runs (6 atoms): 27 s (3,240 k-points) and 56 s (6,480 k-points) on 16 vCPUs (Intel Xeon).", "Our DFT code, r²SCAN single point (6 atoms, 1,470 k-points): 46 s on 4 vCPUs (Intel Xeon).", "Together these used 25 vCPU-minutes."]}}